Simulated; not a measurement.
{"formula": "V8C7", "space_group": "P4_332", "property": "a calculation that gave no result", "of": {"calculation": "the vibrations' shifts with pressure"}, "method": {"name": "the vibrations' shifts with pressure, for the crystal as relaxed in r²SCAN", "program": "dft"}, "structure": {"cell": {"a": 8.3}, "sites": [["V", "8c", 0.3783, 0.3783, 0.3783], ["V", "24e", 0.1051, 0.1312, 0.8779], ["C", "4a", 0.125, 0.125, 0.125], ["C", "12d", 0.125, 0.3742, 0.8758], ["C", "12d", 0.125, 0.6293, 0.6207]], "relaxed_in": "r²SCAN", "starting_structure": "a calculated one from the Materials Project"}, "ground_state": {"method": "r²SCAN", "program": "dft", "energy_above_hull_meV_per_atom": 3, "magnetic_order": "none"}, "notes_on_the_results": {"notes": ["It was stopped before it finished."]}, "run_times": {"this_calculation": ["r²SCAN relaxation in a fixed cell, 3 runs (60 atoms, 256 k-points): from 77 s to 1.8 min (both of those: 4 steps) on 16 vCPUs, summing to 4.8 min.", "r²SCAN DFPT Γ-point phonons with their ground state, unfinished (60 atoms, 256 k-points): 5.0 h on 32 vCPUs (Intel Xeon).", "Together these used 161 vCPU-hours."]}}